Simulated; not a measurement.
{"property": "capture of carriers at a defect's level", "host": "Hf₀.₅Zr₀.₅O₂ in hafnia's polar orthorhombic form, with Hf and Zr in alternate (001) planes", "formula": "HfZrO4", "space_group": "Pc", "defect": "Sr on a site of Hf next to a vacancy of O", "symbol": "Sr_Hf–v_O", "level": "(0/-1)", "lies_on": "site 2 of O's 4 kinds (2 Hf and 1 Zr at a mean 2.11 Å in the crystal)", "series": ["Capture at the levels of Sr_Hf–v_O in Hf₀.₅Zr₀.₅O₂ in hafnia's polar orthorhombic form, with Hf and Zr in alternate (001) planes", "Capture at the (0/-1) level of Sr_Hf in Hf₀.₅Zr₀.₅O₂ in hafnia's polar orthorhombic form, with Hf and Zr in alternate (001) planes, alone and with a neighbouring defect", "Capture at the (0/-1) level of v_O in Hf₀.₅Zr₀.₅O₂ in hafnia's polar orthorhombic form, with Hf and Zr in alternate (001) planes, alone and with a neighbouring defect"], "method": "Every value is calculated by DFT, and not measured, in our plane-wave PAW DFT code. Each is under its method's name: the screened hybrid HSE06; DD-r²SCAN, which is r²SCAN with a share of 1/ε∞ = 0.205 of unscreened exact exchange; the middle-range hybrid HISS; or plain r²SCAN, whose gap is too narrow. The cell has 144 sites, on r²SCAN's lattice, with one mean-value k-point and smooth cutoffs centred on 510 eV (HSE06 and HISS) and 540 eV (DD-r²SCAN and r²SCAN). Each charge's start came from a search of many sites, shapes and spins in r²SCAN and HSE06, on an earlier build. HSE06 relaxed those starts. To find two states that a downhill path joins, one charge's structure is then given the other charge and relaxed. Each method relaxed both states at those spins, and followed each along the line through the minima, with closed shells kept unpolarised. Lower electronic states were searched for at both minima's structures, and not at the other points. The points take a looser SCF tolerance than the default, which moved a test's energy by under 0.2 meV. Where the carrier leaves its orbital on the defect, the difference of the two curves is extended as a straight line. Levels have Kumagai and Oba's correction (Phys. Rev. B 89, 195205), and count from that method's own band edges. The ions beyond the cell are added, as a second vibration that a point charge displaces, to the relaxation energies, Huang–Rhys factors, light, barriers and cross-sections. Cross-sections follow Alkauskas, Yan and Van de Walle (Phys. Rev. B 90, 075202), on each method's anharmonic curves. All take HSE06's electron–phonon coupling with the bands within 26 meV of the edge, uncorrected for the cell's charge, and a point charge's Sommerfeld factor at HSE06's harmonic mean mass. That analysis is by our own code. There is no spin–orbit coupling, dispersion term, vibrational entropy or narrowing of the gap by vibrations.", "lab_check": {"result": "This kind missed most of the marks that were set before it was compared with measurements. Only its levels passed. The figures are HSE06's, mostly for Si, Ge and GaN, and no gate oxide or silicon nitride was checked.", "levels": "Passed in HSE06 and DD-r²SCAN, and missed in the other two. 55 of 57 were found, and missed by 0.13 eV on average (10% of the gap), and by up to 0.67. DD-r²SCAN's missed by 0.13, HISS's by 0.18 and r²SCAN's by 0.28. Differences within a host missed by 0.14 eV, which is 90% of their mean size, though those over 0.2 eV had the right sign in 93% of pairs. The only three in oxides (Ga₂O₃ and ZnO) were all about 0.4 eV too shallow (34 to 71% of their depth). HSE06's gaps of GaN and AlN are 8% too narrow, and the other hybrids' 5 to 16% too wide. Oxides' gaps may be further off.", "relaxation_energies": "Missed. 20 were too large by 0.17 eV on average (53% of the measured mean), as an offset and not a factor, and the other hybrids' were larger still. In GaN about 0.07 eV of that comes from how the measured ones are defined. Changes within a host were good to 28%, and those over 0.1 eV had the right sign in 96% of pairs. Ten phonon energies were 37% too low, largely as they leave out the ions beyond the cell.", "light": "Missed. All 16 energies were too low, by 0.45 eV on average (17%; DD-r²SCAN's missed by 12% and HISS's by 11%) and by up to 1.3 in ZnO, though changes over 0.2 eV within a host all had the right sign. Ten widths in GaN were within 11% on average, but their order was unreliable.", "cross_sections": "Missed badly. 30 of 44 got a value. The 16 that release under three times their relaxation energy were off by a median factor of 10, and by up to 10⁵. The other 14 were off by a median factor of about 6,000, and by up to 10¹⁰ or more, nearly all too low, as were all 7 at attractive centres.", "barriers": "Missed. The cross-sections' own had a value for only 11, which missed by 0.02 eV on average, or as much as their size. Of the 16 classical barriers on the curves, 8 were under 0.1 eV, and the rest were 0.12 to 2.3 eV. So a high barrier or a small cross-section here doesn't show that the real capture is slow."}, "known_error": "A random sample, of 69 levels of 25 defects, was repeated in HSE06 in a cell about twice as large, at one k-point. In gaps over 2 eV the levels moved by 0.3% of the gap on average, the relaxation energies by 1.5% of their mean and the barriers by 5% of theirs. In narrower gaps those were 1.3%, 7% and 27%, the last mostly in a few cases. Cross-sections typically moved under twofold, but at worst by over 10⁵ (in Ge). By the later, fuller set of those repeats, about one in nine distances between the minima, and one in seven Huang–Rhys factors, moved by 10% or more. Searching 26 crossings in all coordinates changed their barriers by about 20% of their mean, and lowered 5 by over 0.1 eV. In a small cell, VASP's HSE06 repeated 172 sums of the two relaxation energies to 0.3% of their mean in the wider gaps, and to 0.5% in the narrower. In one more it ended in another electronic state, and was 55% higher. A barrier that rests on an extended curve is rough. Searching 61 defects again, with three times the random moves, found a lower state at 7 of their 183 stable charges (4%).", "definitions": "Q is the mass-weighted distance along the straight line from the higher charge's minimum (x = 0) to the lower's (x = 1). A charge's relaxation energy is its energy at the other's structure above its own minimum. Its phonon energy is from the cell's curvature along Q about that minimum, and its Huang–Rhys factor counts the phonons in its relaxation. A barrier on the curves is the least classical energy at which the two states meet, with the carrier at its band's edge. Tunnelling or a crossing off the line can make a real activation energy far lower, and a repulsive centre's field adds to it. Marcus's is (released − λ)²/4λ, for the mean relaxation energy λ, where the two are within twofold. A capture is inverted if it releases more than the final charge's relaxation energy. Light's energies are vertical ones, between the level and that band's edge. They're given where they lie in the gap and both charges keep the carrier on the defect, and don't show that it glows. A width is at half height, for a Gaussian. It takes one vibration along the line for all those in the cell, and so is narrower than they would give wherever soft and stiff ones both take part. A cross-section is for direct capture by many phonons alone, into one final structure, and is the coefficient over √(3kT/m), with the density-of-states mass. It leaves out capture through excited or hydrogen-like states, other vibrations, Auger capture and light, so a real one can be far larger. The carrier is taken to be in its band, though many oxides trap holes by themselves. A host's atom between the sites, with an empty site beside it, has sometimes just swung aside by about 1 Å, with its bonds whole. A small v is a vacancy.", "notes_with_values_in_HSE06_unless_they_name_another_method": ["In this host HSE06 traps a hole with no defect, about 0.35 eV from its band's edge. So a defect binds one only by as much as its level is deeper than that."], "band_gap_eV": {"HSE06": 5.62, "DD-r²SCAN": 6.33, "HISS": 6.49, "r²SCAN": 4.47}, "level_above_valence_band_eV": {"HSE06": 4.24, "DD-r²SCAN": 4.57, "HISS": 4.88, "r²SCAN": 3.42}, "distance_between_the_minima_u½Å": {"HSE06": 2.93, "DD-r²SCAN": 2.95, "HISS": 2.97, "r²SCAN": 2.93}, "longest_move_of_an_atom_Å": {"HSE06": 0.28, "DD-r²SCAN": 0.29, "HISS": 0.29, "r²SCAN": 0.28}, "part_of_each_relaxation_energy_from_ions_beyond_the_cell_eV": 0.29, "states": [{"charge": 0, "net_spin_μB": 0, "structure_in_HSE06": "One Sr lies on a 7-fold site of Hf, with 7 O at 2.31 to 2.82 Å. A 3-fold site of O is empty, 1.83 Å from the Sr.", "relaxation_energy_eV": {"HSE06": 1.12, "DD-r²SCAN": 1.16, "HISS": 1.21, "r²SCAN": 1.06}, "phonon_energy_meV": {"HSE06": 28, "DD-r²SCAN": 29, "HISS": 29, "r²SCAN": 27}, "Huang_Rhys_factor": {"HSE06": 33.0, "DD-r²SCAN": 34.0, "HISS": 35.0, "r²SCAN": 32.0}}, {"charge": -1, "net_spin_μB": 1, "structure_in_HSE06": "One Sr lies on a 7-fold site of Hf, with 7 O at 2.33 to 2.89 Å. A 3-fold site of O is empty, 1.81 Å from the Sr.", "relaxation_energy_eV": {"HSE06": 1.1, "DD-r²SCAN": 1.14, "HISS": 1.19, "r²SCAN": 1.02}, "phonon_energy_meV": {"HSE06": 29, "DD-r²SCAN": 30, "HISS": 30, "r²SCAN": 28}, "Huang_Rhys_factor": {"HSE06": 31.0, "DD-r²SCAN": 32.0, "HISS": 33.0, "r²SCAN": 29.0}}], "electron_capture": {"reaction": "Sr_Hf–v_O(0) + e⁻ → Sr_Hf–v_O(-1)", "centre": "neutral", "energy_released_eV": {"HSE06": 1.38, "DD-r²SCAN": 1.76, "HISS": 1.62, "r²SCAN": 1.05}, "barrier_rests_on_an_extended_curve_in": "HSE06", "barrier_on_the_curves_eV": {"HSE06": 0.02, "HISS": 0.04, "r²SCAN": 0.0}, "Marcus's_barrier_eV": {"HSE06": 0.02, "DD-r²SCAN": 0.08, "HISS": 0.04, "r²SCAN": 0.0}, "emitted_light_eV": {"HSE06": 0.29, "DD-r²SCAN": 0.62, "HISS": 0.43}, "absorbed_light_that_frees_the_carrier_eV": {"HSE06": 2.51, "DD-r²SCAN": 2.92, "HISS": 2.83, "r²SCAN": 2.11}, "direct_multiphonon_cross_section_at_300_K_cm²": {"HSE06": 1.3e-14, "DD-r²SCAN": 1.9e-15, "HISS": 7.1e-15, "r²SCAN": 2.2e-14}, "its_range_among_the_hybrids_in_decades": 0.8, "in_HSE06": {"coupling_eV_per_u½Å": 0.029, "coupling_taken_at": "Sr_Hf–v_O(-1)", "Sommerfeld_factor_at_300_K": 1.0, "coefficient_at_300_K_cm³_per_s": 1.1e-07, "cross_section_cm²": {"150 K": 1.6e-14, "450 K": 1.1e-14}, "its_activation_energy_near_300_K_eV": -0.01}}, "hole_capture": {"reaction": "Sr_Hf–v_O(-1) + h⁺ → Sr_Hf–v_O(0)", "centre": "attractive", "energy_released_eV": {"HSE06": 4.24, "DD-r²SCAN": 4.57, "HISS": 4.88, "r²SCAN": 3.42}, "barrier_on_the_curves_eV": {"HSE06": "over 2.5", "DD-r²SCAN": "over 2.5", "HISS": "over 2.5"}, "Marcus's_barrier_eV": {"HSE06": 2.2, "DD-r²SCAN": "over 2.5", "HISS": "over 2.5", "r²SCAN": 1.36}, "emitted_light_eV": {"HSE06": 3.11, "DD-r²SCAN": 3.41, "HISS": 3.67, "r²SCAN": 2.36}, "its_width_at_0_K_eV": {"HSE06": 0.51, "DD-r²SCAN": 0.52, "HISS": 0.53, "r²SCAN": 0.5}, "absorbed_light_that_frees_the_carrier_eV": {"HSE06": 5.33, "DD-r²SCAN": 5.71, "HISS": 6.07, "r²SCAN": 4.43}, "doubts_on_the_cross_section": "In HSE06 the capture releases over three times its relaxation energy, where one vibration gives far too little, and other routes usually take over. An attractive centre often captures much faster through its hydrogen-like states.", "direct_multiphonon_cross_section_at_300_K_cm²": {"HSE06": "under 1e-24", "DD-r²SCAN": "under 1e-24", "HISS": "under 1e-24", "r²SCAN": "under 1e-24"}, "in_HSE06": {"coupling_eV_per_u½Å": 0.0044, "coupling_taken_at": "Sr_Hf–v_O(0)", "Sommerfeld_factor_at_300_K": 9.0}}, "agreement_between_methods": {"the_level_lies": {"in the gap's upper half": "HSE06, DD-r²SCAN, HISS and r²SCAN"}, "the_lower_barrier_on_the_curves_is": {"the electron's": "HSE06, DD-r²SCAN, HISS and r²SCAN"}, "the_electron's_capture_is": {"inverted": "HSE06, DD-r²SCAN, HISS and r²SCAN"}, "the_hole's_capture_is": {"inverted": "HSE06, DD-r²SCAN, HISS and r²SCAN"}, "range_of_λ_among_the_hybrids_as_percent_of_its_mean": 8}, "atoms_in_HSE06": {"orbital_that_takes_the_carrier": "By Löwdin's projections at x = 0.5 and one k-point, which can make like atoms differ, it has 40% on Zr1 (mostly d), 17% on Hf1 (mostly d) and 14% on Sr1 (mostly s), and 3% on the half of the atoms that is furthest from the defect.", "bonds_and_near_distances_that_change_most_Å_from_0_to_-1": ["Zr1–Hf1 3.841 → 3.591", "Hf1–O11 2.961 → 3.153", "Zr2–O1 2.333 → 2.157", "Zr1–Sr1 3.806 → 3.668", "O10–Zr1 2.103 → 2.209", "Hf2–O1 2.429 → 2.329", "Hf1–Sr1 3.733 → 3.641", "O9–Sr1 2.816 → 2.887", "O8–Hf3 2.296 → 2.234"], "shortest_distances_between_a_vacancy's_neighbours_Å": ["Hf–Sr 3.73 → 3.64 (3.77 in the perfect crystal)", "Zr–Hf 3.84 → 3.59 (3.43 in the perfect crystal)", "Zr–Sr 3.81 → 3.67 (3.72 in the perfect crystal)"], "columns": "atom | place at x = 0, in Å from the defect's middle | move to x = 1, in Å | moments at x = 0 and 1, in μB | Bader charges likewise", "nearest_atoms": ["Sr1 | 0.37 -0.75 0.36 | -0.01 0.01 -0.02 | 0.00 0.16 | 1.60 1.54", "O1 | -1.05 2.75 -0.90 | -0.04 0.28 -0.03 | 0.00 0.04 | -1.41 -1.44", "O2 | -1.00 -2.04 1.71 | 0.00 0.00 0.00 | 0.00 0.00 | -1.36 -1.37", "O3 | 2.33 0.22 -0.51 | 0.03 -0.01 -0.01 | 0.00 0.01 | -1.37 -1.37", "Hf1 | -2.31 1.84 0.46 | 0.11 0.00 -0.08 | 0.00 0.19 | 2.73 2.60", "Zr1 | 0.26 1.87 -2.39 | -0.06 -0.05 0.11 | 0.00 0.34 | 2.69 2.34", "O4 | 1.12 0.14 2.46 | 0.00 -0.01 0.00 | 0.00 0.00 | -1.34 -1.34", "O5 | -1.18 -2.04 -1.01 | -0.01 -0.02 0.01 | 0.00 0.01 | -1.38 -1.38", "O6 | 1.68 -2.39 -0.99 | 0.00 -0.01 -0.01 | 0.00 0.00 | -1.38 -1.39", "O7 | 1.79 -2.32 1.70 | 0.01 -0.01 0.00 | 0.00 0.00 | -1.37 -1.37", "O8 | -2.84 0.10 -0.41 | -0.06 -0.01 0.03 | 0.00 0.02 | -1.40 -1.41", "O9 | -1.45 0.68 1.97 | -0.05 0.02 0.05 | 0.00 0.01 | -1.40 -1.40", "Hf2 | 0.53 4.09 0.37 | -0.01 0.02 -0.01 | 0.00 0.01 | 2.77 2.77", "O10 | 1.79 2.78 -3.52 | 0.00 -0.01 0.03 | 0.00 0.01 | -1.38 -1.39", "Zr2 | -2.46 4.14 -2.15 | 0.00 0.01 -0.03 | 0.00 0.01 | 2.74 2.73", "O11 | -4.13 0.14 2.08 | -0.05 -0.04 0.05 | 0.00 0.00 | -1.39 -1.38", "Hf3 | -4.74 -0.94 0.35 | 0.00 0.01 0.00 | 0.00 0.00 | 2.78 2.77"]}, "curves_in_HSE06": {"columns": "x | Q in u½Å | the cell's energy in eV above its own minimum, of Sr_Hf–v_O(0) | of Sr_Hf–v_O(-1). Brackets mark a point that the curve leaves out, as one charge's electrons are changing their state there or before it, and a dash one that wasn't obtained.", "points": ["-1.78 | -5.21 | 2.603 | –", "-1.31 | -3.83 | 1.401 | –", "-0.85 | -2.51 | 0.600 | (1.978)", "-0.41 | -1.21 | 0.139 | (1.475)", "0.00 | 0.00 | 0.000 | 0.811", "0.25 | 0.73 | 0.052 | 0.470", "0.50 | 1.47 | 0.208 | 0.214", "0.75 | 2.20 | 0.469 | 0.055", "1.00 | 2.93 | 0.837 | 0.000", "1.40 | 4.11 | 1.654 | 0.148", "1.81 | 5.30 | 2.760 | 0.608", "2.21 | 6.49 | 4.162 | 1.406", "2.64 | 7.74 | 5.918 | 2.603"]}, "host_crystal": {"primitive_cell_Å": ["0.0000 5.0511 0.0000", "-0.0077 0.0000 5.0781", "5.2654 0.0000 -0.0080"], "supercell_matrix": [[-2, 1, -1], [1, -2, -1], [-1, -2, 1]], "nearest_image_Å": 12.5, "means_over_directions_in_r²SCAN": {"optical_permittivity": 4.88, "static_permittivity": 23.6, "mean_longitudinal_optical_phonon_meV": 83}, "masses_of_one_band_and_valley_in_HSE06": {"electron": {"density_of_states": 1.8, "harmonic_mean": 1.8}, "hole": {"density_of_states": 2.5, "harmonic_mean": 1.7}}}, "run_times": ["HSE06 relaxation and search for lower electronic states in our DFT code, 3 runs (143 atoms): 30 to 43 s each on one H100.", "HSE06 in our DFT code: both charges' relaxations, the points of both curves, and the searches for lower electronic states (143 atoms): 192 s on one H100.", "HSE06 relaxation of the perfect supercell, and band edges in the primitive cell, in our DFT code (144 atoms): 24 s on one H200.", "HSE06 electron–phonon couplings with the band edges in our DFT code (143 atoms): 135 s on one H100.", "DD-r²SCAN in our DFT code: both charges' relaxations, the points of both curves, and the searches for lower electronic states (143 atoms): 255 s on one H100.", "DD-r²SCAN relaxation of the perfect supercell, and band edges in the primitive cell, in our DFT code (144 atoms): 24 s on one H200.", "HISS in our DFT code: both charges' relaxations, the points of both curves, and the searches for lower electronic states (143 atoms): 279 s on one H100.", "HISS relaxation of the perfect supercell, and band edges in the primitive cell, in our DFT code (144 atoms): 34 s on one H200.", "r²SCAN in our DFT code: both charges' relaxations, the points of both curves, and the searches for lower electronic states (143 atoms): 1,116 s on 32 vCPUs (AMD EPYC 9755).", "r²SCAN relaxation of the perfect supercell, and band edges in the primitive cell, in our DFT code (144 atoms): 17 s on 32 vCPUs (AMD EPYC)."]}